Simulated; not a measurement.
{"formula": "Sr3TiIrO7", "space_group": "I4mm", "property": "magnetocrystalline anisotropy and orbital moments", "method": {"name": "r²SCAN with spin–orbit coupling, by second variation with a local stand-in for r²SCAN's exchange–correlation kernel in the spins' response", "program": "dft", "known_error": "On 20 ferromagnetic metals in our tests, given their measured structures and orders, it had the measured easy direction for 15 and the anisotropy constant within a factor of two for 10, but another order can reverse its sign."}, "notes": ["These values belong to the calculated collinear order, which may well not be the real one, and another order would have others.", "The finest k-mesh has 2,304 points, with 94 empty bands and a smearing of 0.1 eV.", "An element's sites are numbered as they come in the structure.", "The remaining notes are on the crystal's structure and ground state.", "Without a U, r²SCAN can turn an insulating oxide or halide with moments into a metal.", "The magnetic orders were compared without spin–orbit coupling, which is strong on Ir, and can change which is lowest.", "r²SCAN can give a metal moments that are too large, or that the real one lacks, and can choose the wrong order."], "caution": "The crystal's structure or ground state is in some doubt; see the notes after the results.", "structure": {"cell": {"a": 3.918, "c": 20.424}, "sites": [["Sr", "2a", 0, 0, 0], ["Sr", "2a", 0, 0, 0.1823], ["Sr", "2a", 0, 0, 0.3693], ["Ti", "2a", 0, 0, 0.5859], ["Ir", "2a", 0, 0, 0.7816], ["O", "2a", 0, 0, 0.4907], ["O", "2a", 0, 0, 0.6822], ["O", "2a", 0, 0, 0.8812], ["O", "4b", 0, 0.5, 0.0871], ["O", "4b", 0, 0.5, 0.2792]], "relaxed_in": "r²SCAN", "starting_structure": "a calculated one, made by putting other elements into a structure from the Materials Project or the Crystallography Open Database and relaxing it with the learned potential PET-OMat"}, "values": {"anisotropy_constant_MJ_per_m3": null}, "ground_state": {"method": "r²SCAN", "program": "dft", "energy_above_hull_meV_per_atom": 22, "magnetic_order": "ferromagnetic", "kind_of_order_is_decided_in_this_method": false}, "notes_on_the_results": {"notes": ["None of the figures below is given as a value, since it is an oxide or a halide that comes out as a metal, which is often false and then spoils the anisotropy.", "Spin–orbit coupling is added to the collinear state by second variation. In r²SCAN the spin moments within atomic spheres are Ir 0.44, O5 0.14 μB. The net spin moment gives μ₀M = 0.07 T.", "The easy axis comes out as c. Spins at right angles to it, along a, cost 4.90 meV per magnetic atom more, so K = 5.01 MJ/m³, to within about 0.46 from the k-points and their smearing. Within the plane, a is easier than [110] by 0.54 meV per magnetic atom.", "Orbital moments within atomic spheres, in second variation, with the spins along c and then along a, and positive where parallel to the atom's spin: Ir 0.098 and 0.100; O2 0.006 and 0.003; O3 0.007 and 0.004; O5 0.009 and 0.020 μB.", "The remaining notes are on the crystal's structure and ground state.", "The magnetic order is undecided, since the lowest states are too close to rank with confidence.", "The Ir ions lie on a symmetry axis and, by a rough count from the net moment, may have their d level partly filled. Uniform strains that split it led to no clearly lower state, but no run started from a Jahn–Teller distortion that alternates from ion to ion. So r²SCAN could have missed a gap that needs such a distortion, or an order of the orbitals or charges.", "Spin–orbit coupling takes the ground state's largest spin moment from 0.46 to 0.25 μB."]}, "run_times": {"this_property": ["r²SCAN single point with force-theorem magnetic anisotropy, 2 runs (12 atoms, 288 k-points, spin-polarised): 39 s and 2.6 min (2,304-point k-mesh for the non-self-consistent bands) on 16 vCPUs (AMD EPYC).", "pymatgen, Ewald sums of magnetic dipoles: 1 s on 4 vCPUs (AMD EPYC).", "Together these used 52 vCPU-minutes."]}}